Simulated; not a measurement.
{"formula": "Sr2Mn(BO3)2", "space_group": "R-3m", "property": "magnetic ordering temperature, exchange couplings and magnons", "method": {"name": "r²SCAN+U (U = 1.7 eV on Mn) fit to collinear orders' energies, with a classical Monte Carlo", "program": "The DFT code and UppASD 6.0.2", "known_error": "On oxides and fluorides with a U it was mostly too low, and came within a quarter of the measured ordering temperature for 7 of 9 in our first test but only 1 of 11 in a second, where it gave 0.1 to 2 times the measured one, and it was far too high for a ferromagnetic iodide."}, "notes": ["These values belong to the calculated collinear order, which may well not be the real one, and another order would have others.", "The couplings are from the energies of collinear orders, with the relaxed crystal held. 6 runs were made, in cells of up to 22 atoms. The k-meshes have 36 to 49 points.", "They are fitted to E = −Σ J e·e over pairs of unit vectors, so a positive J favours parallel spins. There are 3 couplings, out to 8.2 Å, which take in those of longer bonds. They have as many terms as there are energies, so nothing tests the fit.", "The model leaves out anisotropy, which can hold a collinear order against a small gain.", "The Curie–Weiss temperature is much rougher than an ordering temperature, and can have the wrong sign where couplings compete.", "A coupling's neighbours are the number of such pairs that an atom of its first site has, on average.", "With the same couplings, quantum spins S would have mean-field and Curie–Weiss temperatures (S + 1)/S times as large as these classical ones.", "With a U the couplings and magnons may still be too strong. Classical spins order too low, which can hide that in the temperature.", "The remaining notes are on the crystal's structure and ground state.", "In our tests on oxides of divalent Mn or Ni, the gap in r²SCAN with a U was mostly too narrow, by up to 1.8 eV.", "r²SCAN+U can choose the wrong magnetic order, or give one to a crystal that really has none."], "caution": "Some of these results are doubtful; see the notes after them.", "structure": {"cell": {"a": 5.233, "c": 16.547}, "sites": [["Sr", "6c", 0, 0, 0.2174], ["Mn", "3a", 0, 0, 0], ["B", "6c", 0, 0, 0.4179], ["O", "18h", 0.1521, 0.8479, 0.5816]], "relaxed_in": "r²SCAN+U (U = 1.7 eV on Mn)", "starting_structure": "a calculated one from the Open Quantum Materials Database"}, "values": {"neel_temperature_K": null, "mean_field_temperature_K": null, "curie_weiss_temperature_K": -37, "model_keeps_the_order": false, "magnon_bandwidth_meV": null, "mean_spins_with_what_they_induce_μB": {"Mn": 5.0}, "chief_couplings": [{"pair": "Mn–Mn", "distance_Å": 5.23, "neighbours": 6, "spins": "67% opposed", "J_meV": -1.32}, {"pair": "Mn–Mn", "distance_Å": 6.29, "neighbours": 6, "spins": "67% opposed", "J_meV": -0.28}, {"pair": "Mn–Mn", "distance_Å": 8.18, "neighbours": 6, "spins": "parallel", "J_meV": 0.0}]}, "ground_state": {"method": "r²SCAN+U", "program": "dft", "energy_above_hull_meV_per_atom": 24, "magnetic_order": "antiferromagnetic"}, "notes_on_the_results": {"notes": ["All of one atom's couplings add up to: Mn +3.22 meV. In such a sum each counts as positive where it favours this order. In the model, parallel spins lie 6.4 meV per spin above this order, with the structure held.", "Cooled in UppASD, the model ends in a spiral or canted state, 0.40 meV per spin below this order. That gain is 20.0% of the cooled state's energy. In that state the Mn–Mn pairs at 5.23 Å that are parallel in this order have a mean cosine of −0.35, and the Mn–Mn pairs at 5.23 Å that are opposed in this order have a mean cosine of −0.56.", "In a classical Monte Carlo (UppASD) the cooled state orders at 7.3 K, against 16 K in mean field. Since that state isn't the collinear order that was calculated, neither of its temperatures is given as a value. Many other orders have almost the same energy, and the order in which the simulated sample began may only be frozen in, so the Monte Carlo's figure is an upper bound.", "The remaining notes are on the crystal's structure and ground state.", "The crystal lies 24 meV per atom above another structure of this formula, one from OQMD in space group C2/m."]}, "run_times": {"this_property": ["r²SCAN+U single point, 6 runs (22 atoms, spin-polarised): from 9 s (49 k-points) to 17 s (36 k-points) on 4 vCPUs (AMD EPYC), summing to 82 s.", "UppASD, classical Heisenberg Monte Carlo temperature scan with the model's ground state (2 spins and 18 couplings per cell, supercells of some thousands of spins): 29 s on 16 vCPUs (AMD EPYC).", "Together these used 13 vCPU-minutes."]}}